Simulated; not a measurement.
{"material": "P-3m1 Sb₂Te(0001) on Pmmn Cu₃Sn(021)", "family": "joints between two conductors", "design": {"substrate": "Cu3Sn", "film": "Sb2Te", "fit": 1}, "method": "One abrupt interface between two stoichiometric slabs in vacuum, at 0 K, with the film strained to the substrate. Indices are on the axes of each space group's standard setting. Each crystal was relaxed beforehand in r²SCAN+rVV10 in VASP. The learned potential PET-MAD ranked its faces and endings, and with D3 chose the arrangement, and but for magnetic metals and some other magnets set the film's thinning and inner displacements and each slab's far face, which DFT holds as they are. r²SCAN+rVV10 in our DFT code (PAW, 480 eV, dipole correction) relaxed up to 6 Å on each side of the interface, and the same atoms of each slab alone, for up to three pairs of endings. The values are those of the pair with the highest work of separation less the cost of its two cuts, which is the potential's less what the bare slabs gain in DFT.", "check_against_measurements": {"summary": "The works were compared with published values for 30 pairs. The 6 pairs of solid elements, whose values rest on estimated surface energies, were 0.27 J/m² off (root mean square), but the 24 of a metal on a carbide, nitride or boride, mostly measured as liquid drops and then raised by 28% (the median by which the solid metals' calculated surface energies exceed their liquids' measured surface tensions), were 1.3 J/m² too high on average, and their differences hardly beat predicting none (1.15 against 1.26 J/m²). The work functions of 41 faces, nearly all of elements, were 0.31 eV off, and 0.11 eV too low on average. Works between other compounds, and the distance, are unchecked. About a fifth of the library was added after this comparison: most of its magnets, ordered alloys and semimetals, every crystal of over 24 atoms, and those with Pr, Nd or a noble gas.", "properties": {"work of separation": {"bar": "missed, with an error in a change of 1.18 J/m², against a bar of 0.45 and 1.44 for predicting no change", "least_change_taken_as_resolved": "1.45 J/m²"}, "contact potential": {"bar": "missed, with an error in a change of 0.41 eV, against a bar of 0.30 and 0.82 for predicting no change", "least_change_taken_as_resolved": "0.45 eV"}}}, "warnings": ["Nothing tests how far the two crystals would react in time, or whether this interface could be grown. Other faces, endings or oxygen contents can give very different values."], "caution": "Some of these results are doubtful; see the notes after them.", "substrate": {"formula": "Cu3Sn", "space_group": "Pmmn", "lattice_lengths_A": [4.282, 5.459, 4.757], "face": "(021)", "cells_in_the_ending": 1, "outer_planes_before_relaxing": "Cu₃Sn, Cu₃Sn at 0.9 Å, Cu₃Sn at 2.4 Å", "on_the_relaxed_bare_face": "each element's outermost atom lies at a depth of 0.0 Å for Sn and 0.2 Å for Cu", "bare_work_function_eV": 4.52}, "film": {"formula": "Sb2Te", "space_group": "P-3m1", "lattice_lengths_A": [4.316, 4.316, 17.768], "face": "(0001)", "cells_in_the_ending": 1, "outer_planes_before_relaxing": "Sb, Sb at 1.5 Å", "on_the_relaxed_bare_face": "each element's outermost atom lies at a depth of 0.0 Å for Sb and 8.1 Å for Te", "note": "The lattice lengths are the unstrained crystal's, and the bare levels the strained film's.", "bare_work_function_eV": 4.19}, "fit": "6 cells of Sb₂Te(0001) on 2 of Cu₃Sn(021), with [11-20] along [100], in 93.9 Å² and 134 atoms; the film is strained by −0.8% and −2.2% in the plane and +2.5% along its normal", "values": {"work_of_separation_J_per_m2": 0.74, "shortest_distance_across_A": 2.6, "contact_potential_eV": -0.33}, "standard_errors": {"contact_potential_eV": 0.09}, "definitions": {"work_of_separation_J_per_m2": "The energy to part the interface into two relaxed slabs, with the film still strained.", "shortest_distance_across_A": "The shortest distance between an atom of the substrate and one of the film.", "contact_potential_eV": "The film's work function less the substrate's, on the bare faces that join.", "standard_errors": "Rough allowances for tied endings, a field in a slab, charge in r²SCAN's bands or a semimetal's gap on the k-mesh. They aren't statistical, and leave out the method's own error."}, "search": ["the learned potential PET-MAD, with D3's dispersion, relaxed 32 placings of 2 pairs of endings, and has a work of separation of 1.02 J/m² for this one", "Cu₃Sn ends, before relaxing and in one cell of its face, in Cu₃Sn, Cu₃Sn at 0.9 Å, Cu₃Sn at 2.4 Å", "Sb₂Te ends, before relaxing and in one cell of its face, in Sb, Sb at 1.5 Å"], "other_endings": ["in the same DFT with Sb₂Te ending in Te, Sb at 1.7 Å, which ranks 0.13 J/m² behind: contact potential −0.31 eV and work of separation 0.60 J/m², with a bare work function of 4.22 eV for Sb₂Te and Te–Cu nearest across (its joined cell's furthest atom, of Te, moved 0.47 Å)"], "bonding": "shortest distance across 2.60 Å (Sb–Cu, the film's atom first); contacts within 1.17 times their covalent radii and 0.7 Å of both atoms' shortest: Sb–Cu 8.5 per nm² at 2.60–3.16 Å, Sb–Sn 2.1 per nm² at 2.95–2.98 Å", "structure": {"cell_A": [[4.282, 0.0, 0.0], [0.0, 21.937, 0.0], [0.0, 0.0, 40.96]], "symbols": "Cu Cu Sn Cu Cu Sn Cu Cu Cu Cu Sn Cu Cu Sn Cu Cu Cu Cu Sn Cu Cu Sn Cu Cu Cu Cu Sn Cu Cu Sn Cu Cu Cu Cu Sn Cu Cu Sn Cu Cu Cu Cu Sn Cu Cu Sn Cu Cu Cu Cu Sn Cu Cu Sn Cu Cu Cu Cu Sn Cu Cu Sn Cu Cu Cu Cu Sn Cu Cu Sn Cu Cu Cu Cu Sn Cu Cu Sn Cu Cu Te Sb Te Sb Te Sb Sb Sb Sb Te Sb Te Sb Te Sb Sb Sb Sb Te Sb Te Sb Te Sb Sb Sb Sb Te Sb Te Sb Te Sb Sb Sb Sb Te Sb Te Sb Te Sb Sb Sb Sb Te Sb Te Sb Te Sb Sb Sb Sb", "substrate_atoms": 80, "positions_from_the_learned_potential_A": [[4.28, 10.46, 6.82], [4.28, 7.54, 6.91], [4.28, 4.82, 6.56], [4.28, 2.13, 6.9], [2.14, 0.82, 7.4], [2.14, 9.0, 7.12], [2.14, 6.27, 7.42], [2.14, 3.38, 7.46], [4.28, 6.27, 8.99], [4.28, 3.5, 9.07], [4.28, 0.73, 9.1], [4.28, 8.93, 9.05], [2.14, 7.66, 9.66], [2.14, 4.89, 9.75], [2.14, 2.19, 9.78], [2.14, 10.16, 9.78], [4.28, 2.24, 11.31], [0.0, 10.27, 11.35], [0.0, 7.55, 11.36], [0.0, 4.8, 11.37], [2.15, 3.51, 12.08], [2.16, 0.73, 12.05], [2.13, 8.97, 12.07], [2.14, 6.09, 12.2], [4.25, 9.06, 13.63], [4.28, 6.18, 13.72], [0.03, 3.48, 13.71], [0.05, 0.68, 13.7], [2.08, 10.33, 14.36], [2.13, 7.61, 14.46], [2.16, 4.88, 14.45], [2.23, 1.96, 14.44], [0.1, 4.99, 16.03], [0.19, 2.01, 15.96], [4.17, 10.27, 16.11], [0.0, 7.5, 16.2], [2.18, 6.21, 16.75], [2.37, 3.43, 16.73], [2.29, 0.72, 16.63], [2.04, 8.87, 16.8], [4.28, 21.43, 6.82], [4.28, 18.51, 6.91], [4.28, 15.79, 6.56], [4.28, 13.1, 6.9], [2.14, 11.79, 7.4], [2.14, 19.97, 7.12], [2.14, 17.24, 7.42], [2.14, 14.35, 7.46], [4.28, 17.24, 8.99], [4.28, 14.47, 9.07], [4.28, 11.7, 9.1], [4.28, 19.9, 9.05], [2.14, 18.62, 9.66], [2.14, 15.86, 9.75], [2.14, 13.16, 9.78], [2.14, 21.13, 9.78], [4.28, 13.2, 11.31], [0.0, 21.24, 11.35], [0.0, 18.52, 11.36], [0.0, 15.77, 11.37], [2.12, 14.46, 12.1], [2.13, 11.7, 12.05], [2.15, 19.95, 12.05], [2.14, 17.03, 12.22], [0.04, 20.05, 13.62], [4.28, 17.14, 13.74], [4.24, 14.46, 13.73], [4.24, 11.62, 13.68], [2.21, 21.3, 14.36], [2.15, 18.58, 14.42], [2.11, 15.86, 14.51], [2.05, 12.95, 14.43], [4.2, 15.97, 16.1], [4.11, 12.95, 15.91], [0.12, 21.25, 16.1], [0.01, 18.49, 16.13], [2.12, 17.23, 16.74], [1.92, 14.37, 16.78], [2.0, 11.68, 16.59], [2.24, 19.87, 16.73], [3.37, 10.36, 34.4], [1.23, 9.15, 32.69], [3.36, 7.94, 30.7], [3.36, 10.4, 28.75], [1.22, 9.19, 27.02], [3.36, 7.95, 24.37], [3.36, 10.39, 22.77], [1.26, 9.14, 20.49], [3.37, 7.83, 18.83], [1.22, 14.01, 34.4], [3.37, 12.8, 32.69], [1.22, 11.6, 30.7], [1.22, 14.06, 28.75], [3.36, 12.85, 27.02], [1.22, 11.61, 24.37], [1.25, 14.07, 22.81], [3.49, 12.9, 20.61], [1.37, 11.65, 19.09], [3.37, 17.67, 34.4], [1.23, 16.46, 32.69], [3.36, 15.26, 30.7], [3.36, 17.72, 28.75], [1.22, 16.5, 27.02], [3.36, 15.27, 24.37], [3.36, 17.71, 22.82], [1.45, 16.53, 20.65], [3.56, 15.39, 19.01], [1.22, 21.33, 34.4], [3.37, 20.12, 32.69], [1.22, 18.91, 30.7], [1.22, 21.37, 28.75], [3.36, 20.16, 27.02], [1.22, 18.92, 24.37], [1.23, 21.35, 22.78], [3.35, 20.12, 20.52], [1.24, 18.86, 18.89], [3.37, 3.05, 34.4], [1.23, 1.83, 32.69], [3.36, 0.63, 30.7], [3.36, 3.09, 28.75], [1.22, 1.88, 27.02], [3.36, 0.64, 24.37], [3.32, 3.1, 22.81], [1.11, 1.9, 20.65], [3.21, 0.68, 19.08], [1.22, 6.7, 34.4], [3.37, 5.49, 32.69], [1.22, 4.29, 30.7], [1.22, 6.75, 28.75], [3.36, 5.53, 27.02], [1.22, 4.3, 24.37], [1.22, 6.75, 22.82], [3.15, 5.57, 20.71], [1.04, 4.41, 19.13]], "relaxed_positions_A": [[4.28, 10.46, 6.82], [4.28, 7.54, 6.91], [4.28, 4.82, 6.56], [4.28, 2.13, 6.9], [2.14, 0.82, 7.4], [2.14, 9.0, 7.12], [2.14, 6.27, 7.42], [2.14, 3.38, 7.46], [4.28, 6.27, 8.99], [4.28, 3.5, 9.07], [4.28, 0.73, 9.1], [4.28, 8.93, 9.05], [2.14, 7.66, 9.66], [2.14, 4.89, 9.75], [2.14, 2.19, 9.78], [2.14, 10.16, 9.78], [4.28, 2.24, 11.31], [0.0, 10.27, 11.35], [0.0, 7.55, 11.36], [0.0, 4.8, 11.37], [2.15, 3.5, 12.06], [2.15, 0.73, 12.07], [2.14, 8.99, 12.06], [2.15, 6.07, 12.21], [4.27, 9.08, 13.63], [4.29, 6.17, 13.72], [0.03, 3.45, 13.73], [0.05, 0.65, 13.73], [2.09, 10.34, 14.41], [2.15, 7.61, 14.44], [2.16, 4.87, 14.46], [2.23, 1.94, 14.51], [0.06, 4.98, 16.01], [0.16, 2.0, 15.98], [4.21, 10.27, 16.16], [0.02, 7.49, 16.19], [2.17, 6.22, 16.71], [2.3, 3.47, 16.8], [2.26, 0.72, 16.73], [2.09, 8.85, 16.76], [4.28, 21.43, 6.82], [4.28, 18.51, 6.91], [4.28, 15.79, 6.56], [4.28, 13.1, 6.9], [2.14, 11.79, 7.4], [2.14, 19.97, 7.12], [2.14, 17.24, 7.42], [2.14, 14.35, 7.46], [4.28, 17.24, 8.99], [4.28, 14.47, 9.07], [4.28, 11.7, 9.1], [4.28, 19.9, 9.05], [2.14, 18.62, 9.66], [2.14, 15.86, 9.75], [2.14, 13.16, 9.78], [2.14, 21.13, 9.78], [4.28, 13.2, 11.31], [0.0, 21.24, 11.35], [0.0, 18.52, 11.36], [0.0, 15.77, 11.37], [2.13, 14.46, 12.07], [2.13, 11.7, 12.07], [2.14, 19.96, 12.06], [2.14, 17.03, 12.22], [0.02, 20.06, 13.63], [4.28, 17.13, 13.72], [4.25, 14.43, 13.74], [4.24, 11.62, 13.72], [2.2, 21.31, 14.41], [2.14, 18.59, 14.43], [2.12, 15.85, 14.48], [2.06, 12.91, 14.51], [4.23, 15.97, 16.05], [4.14, 12.96, 15.96], [0.09, 21.24, 16.16], [-0.01, 18.47, 16.14], [2.12, 17.22, 16.71], [1.98, 14.42, 16.81], [2.04, 11.69, 16.72], [2.21, 19.82, 16.76], [3.35, 10.37, 34.72], [1.21, 9.15, 33.01], [3.34, 7.95, 31.02], [3.34, 10.41, 29.06], [1.2, 9.2, 27.34], [3.34, 7.96, 24.69], [3.34, 10.4, 23.1], [1.15, 9.07, 20.56], [3.26, 7.82, 18.91], [1.21, 14.02, 34.72], [3.35, 12.81, 33.01], [1.2, 11.61, 31.02], [1.2, 14.07, 29.06], [3.34, 12.85, 27.34], [1.2, 11.62, 24.69], [1.21, 14.07, 23.13], [3.53, 12.85, 20.77], [1.4, 11.61, 19.24], [3.35, 17.68, 34.72], [1.21, 16.47, 33.01], [3.34, 15.26, 31.02], [3.34, 17.72, 29.06], [1.2, 16.51, 27.34], [3.34, 15.27, 24.69], [3.33, 17.71, 23.12], [1.43, 16.52, 20.8], [3.54, 15.31, 19.19], [1.21, 21.33, 34.72], [3.35, 20.12, 33.01], [1.2, 18.92, 31.02], [1.2, 21.38, 29.06], [3.34, 20.17, 27.34], [1.2, 18.93, 24.69], [1.21, 21.36, 23.12], [3.4, 20.08, 20.61], [1.3, 18.83, 19.0], [3.35, 3.05, 34.72], [1.21, 1.84, 33.01], [3.34, 0.64, 31.02], [3.34, 3.1, 29.06], [1.2, 1.89, 27.34], [3.34, 0.65, 24.69], [3.33, 3.1, 23.13], [1.01, 1.85, 20.82], [3.14, 0.66, 19.23], [1.21, 6.71, 34.72], [3.35, 5.5, 33.01], [1.2, 4.3, 31.02], [1.2, 6.75, 29.06], [3.34, 5.54, 27.34], [1.2, 4.31, 24.69], [1.21, 6.75, 23.13], [3.12, 5.58, 20.84], [1.03, 4.32, 19.32]], "largest_force_eV_per_A": 0.051}, "notes_on_the_results": {"warnings": ["Sb₂Te has few states at its Fermi level, which its faces, strain or doping can therefore move, and it's calculated without spin–orbit coupling. On this k-mesh its slab shows a gap of 0.18 eV, within which that level is unsure, and the standard errors allow half of it."]}, "run_times": ["structure search with the learned potential PET-MAD and D3 (134 atoms): 288 s on 16 vCPUs (AMD EPYC).", "r²SCAN+rVV10 relaxation of a slab in our DFT code, 5 runs (54 to 134 atoms): 53 to 1,241 s each on 16 vCPUs (AMD EPYC).", "r²SCAN+rVV10 single point of a slab in our DFT code, 2 runs (134 atoms): 274 to 503 s each on 60 vCPUs (AMD EPYC, Intel Xeon).", "r²SCAN+rVV10 single point of a slab in our DFT code, 3 runs (54 to 80 atoms): 39 to 265 s each on 16 vCPUs (AMD EPYC, Intel Xeon)."]}